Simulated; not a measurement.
{"formula": "Mg2Ir2Si", "space_group": "P4/mbm", "property": "relaxed structure and formation energy", "method": {"name": "r²SCAN", "program": "our DFT code", "known_error": "On alloys and other crystals with few anions or none in our tests, it missed measured formation enthalpies by 0.05 eV per atom and volumes by 1.5% on average. Its competing phases and elements may have used any of our builds. Put on one zero, their energies agreed within 0.13 meV per atom in nine of ten, but about one magnetic run in fifty ended in another state."}, "notes": ["A learned potential took the relaxation's first steps, and DFT finished it. No distortion of lower symmetry was looked for, except any that an order of spins or orbitals brings, so the crystal may be unstable against one.", "The values with spin–orbit coupling rest on a further run, with no atom moved. All the others leave it out. In our tests on six compounds, our DFT code and VASP differed by 0.01 eV per atom on average in the coupling's effect on the formation energy.", "The hull is built from a list of measured and predicted phases of these elements, in the same method. Most of those were relaxed by a learned potential and then loosely by DFT, which in a few left the potential's cell as it was.", "In our tests the cohesive energies of 22 transition metals missed by 0.4 eV per atom on average, and a compound carries its elements' errors in proportion.", "The states at the Fermi level are averaged over about 0.1 eV.", "The formation energy is relative to hcp Mg, fcc Ir and diamond Si."], "caution": "Some of these results are doubtful; see the notes after them.", "values": {"formation_energy_eV_per_atom": -0.6, "energy_above_hull_meV_per_atom": 39, "cohesive_energy_eV_per_atom": 5.07, "band_gap_eV": 0.0, "states_at_fermi_level_per_eV_per_atom": 0.44, "unenhanced_sommerfeld_coefficient_mJ_per_K2_per_mol_of_atoms": 1.03, "density_g_per_cm3": 9.44, "volume_Å3_per_atom": 16.23, "magnetic_order": "none", "formation_energy_with_spin_orbit_eV_per_atom": -0.573, "band_gap_with_spin_orbit_eV": 0.0, "states_at_fermi_level_with_spin_orbit_per_eV_per_atom": 0.47, "dimensions_of_bonding": 3, "is_polar": false, "nearest_neighbours_Å": {"Ir–Si": 2.33, "Mg–Ir": 2.71}, "neighbours": {"Mg": "6 Ir (2 at 2.71 and 4 at 2.90 Å), 5 Mg (1 at 2.84 and 4 at 3.23 Å) and 4 Si at 3.15 Å", "Ir": "2 Si at 2.33 Å (136° apart), 1 Ir at 2.57 Å and 6 Mg (2 at 2.71 and 4 at 2.90 Å)", "Si": "4 Ir at 2.33 Å and 8 Mg at 3.15 Å [distorted cuboctahedron]"}, "lowest_mixture_of_other_formulas": [{"formula": "Mg2Ir3Si", "space_group": "Cmmm", "share_of_atoms": 0.4, "formation_energy_eV_per_atom": -0.611, "structure_is_by_analogy": true}, {"formula": "Mg3Ir2Si", "space_group": "Fd-3m", "share_of_atoms": 0.4, "formation_energy_eV_per_atom": -0.581, "structure_is_by_analogy": true}, {"formula": "MgIrSi", "space_group": "Pnma", "share_of_atoms": 0.2, "formation_energy_eV_per_atom": -0.757, "structure_is_from": "OQMD"}], "energy_above_that_mixture_meV_per_atom": 28}, "structure": {"cell": {"a": 6.104, "c": 4.357}, "sites": [["Mg", "4g", 0.1645, 0.6645, 0], ["Ir", "4h", 0.3512, 0.8512, 0.5], ["Si", "2b", 0, 0, 0.5]], "relaxed_in": "r²SCAN", "before_relaxation": {"source": "a calculated one from the Open Quantum Materials Database", "space_group": "P4/mbm", "cell": {"a": 6.154, "c": 4.378}, "sites": [["Mg", "4g", 0.1649, 0.6649, 0], ["Ir", "4h", 0.3512, 0.8512, 0.5], ["Si", "2b", 0, 0, 0.5]]}}, "notes_on_the_results": {"notes": ["The crystal lies 39 meV per atom above another structure of this formula, one from our own calculations in space group C2/m. That structure has a formation energy of −0.639 eV per atom and 16.4 Å³ per atom, and is listed with 10 atoms in its primitive cell. On its own mesh of k-points, that structure's gap is zero in r²SCAN.", "No lower state came from starting with parallel or opposed spins."]}, "run_times": {"relaxation_and_ground_state": ["The learned potential PET-MAD, first guess at the structure, which DFT may not use (10 atoms): 11 s on 4 vCPUs (Intel Xeon).", "Our DFT code, r²SCAN single point, 10 runs: from 11 s (10 atoms, 200 k-points, light settings) to 31 s (10 atoms, 200 k-points, spin-polarised, light settings) on 4 vCPUs (Intel Xeon), summing to 3.2 min.", "Our DFT code, r²SCAN single point (20 atoms, 100 k-points, spin-polarised, light settings): 18 s on 16 vCPUs (Intel Xeon).", "Our DFT code, r²SCAN relaxation (10 atoms, 216 k-points, 5 steps): 24 s on 4 vCPUs (Intel Xeon).", "Our DFT code, r²SCAN single point with band energies (10 atoms, 300 k-points, bands at 153 k-points): 11 s on 16 vCPUs (Intel Xeon).", "Our DFT code, r²SCAN single point with density of states (10 atoms, 175 k-points, 1,400-point k-mesh for the density of states): 17 s on 4 vCPUs (Intel Xeon).", "Our DFT code, r²SCAN+SOC single point with density of states (10 atoms, 175 k-points, 1,400-point k-mesh for the density of states): 24 s on 16 vCPUs (Intel Xeon).", "Together these used 30 vCPU-minutes."]}}